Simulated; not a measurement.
{"series": "2 H, at the vacancy that Ga3 leaves in a stack of amorphous Al₂O₃ on amorphous InGa₃Zn₂O₈, and in stacks made from the same glass, by the channel's share of In among In and Ga", "what_changes": "the channel's share of In among In and Ga, and with it the glass's own bonds and built-in field, as it rearranged when its cations were replaced. So a change between members is partly an accident of this small cell, and needn't have the sign of the mean over a film", "about": "These values are gathered from the members' own records, and the series may have further members that aren't given here. A pair of members is compared in the methods that have both. The methods disagree on it if two put it in opposite orders, each by more than any stated margin, and it's otherwise too close to tell if one is within that margin. Signs are counted likewise. A percentage is null where the mean size is within the margin. Agreement between methods doesn't show that they're right.", "quantities": [{"quantity": "the binding energy against the free atoms or radicals, in eV, with the Fermi level at mid-gap in the material that each member names", "methods_and_checks": [{"for": ["25%: a vacancy of Ga, with amorphous InGa₃Zn₂O₈"], "about": "Plane-wave PAW DFT, with waves that fade out about a cutoff of 510 eV and end at 561, the one k-point (¼, ¼, ¼) and 0.01 eV of Gaussian smearing. The meta-GGA r²SCAN and the screened hybrid HSE06 each relaxed all the atoms, at a fixed lattice. The learned potential PET-MAD proposed the forms. Each defect is in its lowest held charge, and a group such as OH is whole unless a note says otherwise. A layer's band edges are calculated apart, in the same functional on a k-mesh, and lined up by the potential at its inner atoms. They are the bulk material's, and lack a thin layer's confinement, though a monolayer's are those of the lone sheet. A crystal's have r²SCAN's shift from spin–orbit coupling, which nothing else has, and a glass's lie in the tails of its bands. Against 10 measured activation energies of H₂'s reaction with dangling bonds and of the H's loss, with zero-point terms, HSE06 was 0.35 eV off on average (16% of their size). That missed our marks, but beat predicting no change between like cases. The others' mean misses were: HISS 0.36 eV (17%), r²SCAN 0.39 eV (18%). At the Si and Ge of a channel, its barriers counted from H₂ in the gas were on average 0.33 eV too low (21%), and its energies to free an H atom 0.48 eV too high (18%). Some of the measured barriers count from H₂ dissolved in the oxide, which could move that first error by 0.1 eV (6%) either way. Those are all in Si, SiGe, SiC or SiO₂, and no other material's, passivant's or step's energy was checked. r²SCAN's anharmonic X–H stretches were on average 2.6% from 12 measured ones, some of them on free surfaces. That failed our check, as it did no better between like cases than predicting no change. Against 10 measured levels of dangling bonds at Si and SiC under SiO₂, HSE06 was 0.58 eV off on average (28% of the gap). That failed our check, as it did no better between like cases than predicting no change. On Si its +1/0 levels were on average 0.31 eV too low (28%), and its 0/−1 levels 0.13 eV too high (12%). On SiC those of a C adatom over a second-layer C, which may not be the measured centre, were 2.01 eV too high (62%). Against 46 measured levels of main-group defects in bulk crystals, placed in the middle of such stacks' channels, HSE06 gave a value for 43, and was 0.13 eV off on average (7% of the gap). That missed our marks, but beat predicting no change between like cases. Against 24 measured levels of transition metals placed likewise, HSE06 was 0.18 eV off on average (13% of the gap). That passed our check. Against 9 measured levels in insulators, which are less surely assigned, HSE06 gave a value for 7, and was 0.54 eV off on average (8% of the insulator's calculated gap), mostly too low. That missed our marks, but beat predicting no change between like cases. Against 36 measured valence offsets at insulators, HSE06 was 0.73 eV off on average (36% of their size), mostly too low. That missed our marks, but beat predicting no change between like cases. HSE06's isotropic hyperfine couplings were a median of 22% from 9 measured ones. That missed our marks, but beat predicting no change between like cases."}, {"for": ["50%: a vacancy of Ga, with amorphous InGaZnO₄"], "about": "Plane-wave PAW DFT, with waves that fade out about a cutoff of 510 eV and end at 561, the one k-point (¼, ¼, ¼) and 0.01 eV of Gaussian smearing. The meta-GGA r²SCAN and the screened hybrid HSE06 each relaxed all the atoms, at a fixed lattice. The learned potential PET-MAD proposed the forms. Each defect is in its lowest held charge, and a group such as OH is whole unless a note says otherwise. A layer's band edges are calculated apart, in the same functional on a k-mesh, and lined up by the potential at its inner atoms. They are the bulk material's, and lack a thin layer's confinement, though a monolayer's are those of the lone sheet. A crystal's have r²SCAN's shift from spin–orbit coupling, which nothing else has, and a glass's lie in the tails of its bands. Against 10 measured activation energies of H₂'s reaction with dangling bonds and of the H's loss, with zero-point terms, HSE06 was 0.35 eV off on average (16% of their size). That missed our marks, but beat predicting no change between like cases. The others' mean misses were: HISS 0.36 eV (17%), r²SCAN 0.39 eV (18%). At the Si and Ge of a channel, its barriers counted from H₂ in the gas were on average 0.33 eV too low (21%), and its energies to free an H atom 0.48 eV too high (18%). Some of the measured barriers count from H₂ dissolved in the oxide, which could move that first error by 0.1 eV (6%) either way. Those are all in Si, SiGe, SiC or SiO₂, and no other material's, passivant's or step's energy was checked. r²SCAN's anharmonic X–H stretches were on average 2.6% from 12 measured ones, some of them on free surfaces. That failed our check, as it did no better between like cases than predicting no change. Against 10 measured levels of dangling bonds at Si and SiC under SiO₂, HSE06 was 0.58 eV off on average (28% of the gap). That failed our check, as it did no better between like cases than predicting no change. On Si its +1/0 levels were on average 0.31 eV too low (28%), and its 0/−1 levels 0.13 eV too high (12%). On SiC those of a C adatom over a second-layer C, which may not be the measured centre, were 2.01 eV too high (62%). Against 46 measured levels of main-group defects in bulk crystals, placed in the middle of such stacks' channels, HSE06 gave a value for 43, and was 0.13 eV off on average (7% of the gap). That missed our marks, but beat predicting no change between like cases. Against 24 measured levels of transition metals placed likewise, HSE06 was 0.18 eV off on average (13% of the gap). That passed our check. Against 9 measured levels in insulators, which are less surely assigned, HSE06 gave a value for 7, and was 0.54 eV off on average (8% of the insulator's calculated gap), mostly too low. That missed our marks, but beat predicting no change between like cases. Against 36 measured valence offsets at insulators, HSE06 was 0.73 eV off on average (36% of their size), mostly too low. That missed our marks, but beat predicting no change between like cases. HSE06's isotropic hyperfine couplings were a median of 22% from 9 measured ones. That missed our marks, but beat predicting no change between like cases. For amorphous Al₂O₃ on amorphous InGaZnO₄, the HSE06 barrier for holes from amorphous InGaZnO₄ into amorphous Al₂O₃, as a mean over its interfaces, is 1.21 eV (127%) under one laboratory's measurement, and has the opposite sign, so which side's band edge is the higher is probably wrong here."}], "members": [{"member": "25%: a vacancy of Ga, with amorphous InGa₃Zn₂O₈", "note": "At mid-gap HSE06 has the charge 0 when bare, and −1 with the passivant. In HSE06's charge +4 the passivant has left the defect's own atoms, and bonds to O74 and O216. Bare: In HSE06's charge −2 and −3 a neighbouring Zn has moved into the vacant site and left its own, which makes another defect. So a level between such a charge and another joins two different defects. Bare: In HSE06 these atoms have left their sites in the clean stack, by up to 2.0 Å: in charge 0 and −1, Zn47 and O138. The energies and levels of such a charge include that rearrangement. With the passivant: In HSE06 these atoms have left their sites in the clean stack, by up to 1.9 Å: in charge +2 and +1, O138 and O266. The energies and levels of such a charge include that rearrangement. With the passivant: In charge 0 the atoms ended in different forms in HSE06 and r²SCAN, so part of their difference is one of structure. With the passivant: In HSE06 the far atoms' potential fits the model of charge +4 poorly, so its correction is less sure.", "HSE06": 8.62, "HISS": 8.83, "r²SCAN": 8.95}, {"member": "50%: a vacancy of Ga, with amorphous InGaZnO₄", "note": "At mid-gap HSE06 has the charge +1 when bare, and +1 with the passivant. In HSE06's charge +5 the passivant has left the defect's own atoms, and bonds to O246 and O264. In HSE06's charge −1 the passivant has left the defect's own atoms, and bonds to O224 and O246. Bare: In HSE06 these atoms have left their sites in the clean stack, by up to 2.6 Å: in charge +3 and +1, O268; in charge +2, O138, O266 and O268; in charge 0, O266. The energies and levels of such a charge include that rearrangement. Bare: In charge +2 and −3 the atoms ended in different forms in HSE06 and r²SCAN, so part of their difference is one of structure. Bare: In HSE06's charge +3 the stack has rebonded well beyond the defect, and an atom over 5 Å away has moved by over 1 Å. Its energy and levels include that rearrangement. Bare: In HSE06 the far atoms' potential fits the model of charge −3 poorly, so its correction is less sure. With the passivant: In HSE06 these atoms have left their sites in the clean stack, by up to 3.0 Å: in charge +5, Ga6, Zn41, O243, O266 and O268; in charge +4 and +3, Ga6, Zn41 and O268; in charge +2, Ga6, Zn41 and O266; in charge +1 and 0, O138 and O266; in charge −1, Ga6, Zn47 and O266. The energies and levels of such a charge include that rearrangement. With the passivant: In charge +1 the atoms ended in different forms in HSE06 and r²SCAN, so part of their difference is one of structure. With the passivant: In HSE06's charge +5 and 0 the stack has rebonded well beyond the defect, and an atom over 5 Å away has moved by over 1 Å. Its energy and levels include that rearrangement. With the passivant: In HSE06 the far atoms' potential fits the model of charge +5 poorly, so its correction is less sure.", "HSE06": 8.64, "HISS": 8.79, "r²SCAN": 8.88}], "agreement": {"margin": 0.05, "all methods": {"on_each_member's_sign": {"agree": 2, "disagree": 0}, "on_each_pair's_order": {"agree": 0, "disagree": 0, "too_close_to_tell": 1}}, "HISS against HSE06": {"on_each_member's_sign": {"agree": 2, "disagree": 0}, "on_each_pair's_order": {"agree": 0, "disagree": 0, "too_close_to_tell": 1}, "mean_difference": 0.18, "mean_absolute_difference_as_percent_of_the_mean_size": 2.1, "mean_absolute_difference_in_changes_between_members_as_percent_of_their_mean_size": null}, "r²SCAN against HSE06": {"on_each_member's_sign": {"agree": 2, "disagree": 0}, "on_each_pair's_order": {"agree": 0, "disagree": 0, "too_close_to_tell": 1}, "mean_difference": 0.285, "mean_absolute_difference_as_percent_of_the_mean_size": 3.3, "mean_absolute_difference_in_changes_between_members_as_percent_of_their_mean_size": null}}}, {"quantity": "the energy that passivation takes up, in eV, with atoms exchanged with their elements and the Fermi level at mid-gap in the material that each member names", "methods_and_checks": [{"for": ["25%: a vacancy of Ga, with amorphous InGa₃Zn₂O₈"], "about": "Plane-wave PAW DFT, with waves that fade out about a cutoff of 510 eV and end at 561, the one k-point (¼, ¼, ¼) and 0.01 eV of Gaussian smearing. The meta-GGA r²SCAN and the screened hybrid HSE06 each relaxed all the atoms, at a fixed lattice. The learned potential PET-MAD proposed the forms. Each defect is in its lowest held charge, and a group such as OH is whole unless a note says otherwise. A layer's band edges are calculated apart, in the same functional on a k-mesh, and lined up by the potential at its inner atoms. They are the bulk material's, and lack a thin layer's confinement, though a monolayer's are those of the lone sheet. A crystal's have r²SCAN's shift from spin–orbit coupling, which nothing else has, and a glass's lie in the tails of its bands. Against 10 measured activation energies of H₂'s reaction with dangling bonds and of the H's loss, with zero-point terms, HSE06 was 0.35 eV off on average (16% of their size). That missed our marks, but beat predicting no change between like cases. The others' mean misses were: HISS 0.36 eV (17%), r²SCAN 0.39 eV (18%). At the Si and Ge of a channel, its barriers counted from H₂ in the gas were on average 0.33 eV too low (21%), and its energies to free an H atom 0.48 eV too high (18%). Some of the measured barriers count from H₂ dissolved in the oxide, which could move that first error by 0.1 eV (6%) either way. Those are all in Si, SiGe, SiC or SiO₂, and no other material's, passivant's or step's energy was checked. r²SCAN's anharmonic X–H stretches were on average 2.6% from 12 measured ones, some of them on free surfaces. That failed our check, as it did no better between like cases than predicting no change. Against 10 measured levels of dangling bonds at Si and SiC under SiO₂, HSE06 was 0.58 eV off on average (28% of the gap). That failed our check, as it did no better between like cases than predicting no change. On Si its +1/0 levels were on average 0.31 eV too low (28%), and its 0/−1 levels 0.13 eV too high (12%). On SiC those of a C adatom over a second-layer C, which may not be the measured centre, were 2.01 eV too high (62%). Against 46 measured levels of main-group defects in bulk crystals, placed in the middle of such stacks' channels, HSE06 gave a value for 43, and was 0.13 eV off on average (7% of the gap). That missed our marks, but beat predicting no change between like cases. Against 24 measured levels of transition metals placed likewise, HSE06 was 0.18 eV off on average (13% of the gap). That passed our check. Against 9 measured levels in insulators, which are less surely assigned, HSE06 gave a value for 7, and was 0.54 eV off on average (8% of the insulator's calculated gap), mostly too low. That missed our marks, but beat predicting no change between like cases. Against 36 measured valence offsets at insulators, HSE06 was 0.73 eV off on average (36% of their size), mostly too low. That missed our marks, but beat predicting no change between like cases. HSE06's isotropic hyperfine couplings were a median of 22% from 9 measured ones. That missed our marks, but beat predicting no change between like cases."}, {"for": ["50%: a vacancy of Ga, with amorphous InGaZnO₄"], "about": "Plane-wave PAW DFT, with waves that fade out about a cutoff of 510 eV and end at 561, the one k-point (¼, ¼, ¼) and 0.01 eV of Gaussian smearing. The meta-GGA r²SCAN and the screened hybrid HSE06 each relaxed all the atoms, at a fixed lattice. The learned potential PET-MAD proposed the forms. Each defect is in its lowest held charge, and a group such as OH is whole unless a note says otherwise. A layer's band edges are calculated apart, in the same functional on a k-mesh, and lined up by the potential at its inner atoms. They are the bulk material's, and lack a thin layer's confinement, though a monolayer's are those of the lone sheet. A crystal's have r²SCAN's shift from spin–orbit coupling, which nothing else has, and a glass's lie in the tails of its bands. Against 10 measured activation energies of H₂'s reaction with dangling bonds and of the H's loss, with zero-point terms, HSE06 was 0.35 eV off on average (16% of their size). That missed our marks, but beat predicting no change between like cases. The others' mean misses were: HISS 0.36 eV (17%), r²SCAN 0.39 eV (18%). At the Si and Ge of a channel, its barriers counted from H₂ in the gas were on average 0.33 eV too low (21%), and its energies to free an H atom 0.48 eV too high (18%). Some of the measured barriers count from H₂ dissolved in the oxide, which could move that first error by 0.1 eV (6%) either way. Those are all in Si, SiGe, SiC or SiO₂, and no other material's, passivant's or step's energy was checked. r²SCAN's anharmonic X–H stretches were on average 2.6% from 12 measured ones, some of them on free surfaces. That failed our check, as it did no better between like cases than predicting no change. Against 10 measured levels of dangling bonds at Si and SiC under SiO₂, HSE06 was 0.58 eV off on average (28% of the gap). That failed our check, as it did no better between like cases than predicting no change. On Si its +1/0 levels were on average 0.31 eV too low (28%), and its 0/−1 levels 0.13 eV too high (12%). On SiC those of a C adatom over a second-layer C, which may not be the measured centre, were 2.01 eV too high (62%). Against 46 measured levels of main-group defects in bulk crystals, placed in the middle of such stacks' channels, HSE06 gave a value for 43, and was 0.13 eV off on average (7% of the gap). That missed our marks, but beat predicting no change between like cases. Against 24 measured levels of transition metals placed likewise, HSE06 was 0.18 eV off on average (13% of the gap). That passed our check. Against 9 measured levels in insulators, which are less surely assigned, HSE06 gave a value for 7, and was 0.54 eV off on average (8% of the insulator's calculated gap), mostly too low. That missed our marks, but beat predicting no change between like cases. Against 36 measured valence offsets at insulators, HSE06 was 0.73 eV off on average (36% of their size), mostly too low. That missed our marks, but beat predicting no change between like cases. HSE06's isotropic hyperfine couplings were a median of 22% from 9 measured ones. That missed our marks, but beat predicting no change between like cases. For amorphous Al₂O₃ on amorphous InGaZnO₄, the HSE06 barrier for holes from amorphous InGaZnO₄ into amorphous Al₂O₃, as a mean over its interfaces, is 1.21 eV (127%) under one laboratory's measurement, and has the opposite sign, so which side's band edge is the higher is probably wrong here."}], "members": [{"member": "25%: a vacancy of Ga, with amorphous InGa₃Zn₂O₈", "note": "At mid-gap HSE06 has the charge 0 when bare, and −1 with the passivant. In HSE06's charge +4 the passivant has left the defect's own atoms, and bonds to O74 and O216. Bare: In HSE06's charge −2 and −3 a neighbouring Zn has moved into the vacant site and left its own, which makes another defect. So a level between such a charge and another joins two different defects. Bare: In HSE06 these atoms have left their sites in the clean stack, by up to 2.0 Å: in charge 0 and −1, Zn47 and O138. The energies and levels of such a charge include that rearrangement. With the passivant: In HSE06 these atoms have left their sites in the clean stack, by up to 1.9 Å: in charge +2 and +1, O138 and O266. The energies and levels of such a charge include that rearrangement. With the passivant: In charge 0 the atoms ended in different forms in HSE06 and r²SCAN, so part of their difference is one of structure. With the passivant: In HSE06 the far atoms' potential fits the model of charge +4 poorly, so its correction is less sure.", "HSE06": -4.09, "HISS": -4.31, "r²SCAN": -4.28}, {"member": "50%: a vacancy of Ga, with amorphous InGaZnO₄", "note": "At mid-gap HSE06 has the charge +1 when bare, and +1 with the passivant. In HSE06's charge +5 the passivant has left the defect's own atoms, and bonds to O246 and O264. In HSE06's charge −1 the passivant has left the defect's own atoms, and bonds to O224 and O246. Bare: In HSE06 these atoms have left their sites in the clean stack, by up to 2.6 Å: in charge +3 and +1, O268; in charge +2, O138, O266 and O268; in charge 0, O266. The energies and levels of such a charge include that rearrangement. Bare: In charge +2 and −3 the atoms ended in different forms in HSE06 and r²SCAN, so part of their difference is one of structure. Bare: In HSE06's charge +3 the stack has rebonded well beyond the defect, and an atom over 5 Å away has moved by over 1 Å. Its energy and levels include that rearrangement. Bare: In HSE06 the far atoms' potential fits the model of charge −3 poorly, so its correction is less sure. With the passivant: In HSE06 these atoms have left their sites in the clean stack, by up to 3.0 Å: in charge +5, Ga6, Zn41, O243, O266 and O268; in charge +4 and +3, Ga6, Zn41 and O268; in charge +2, Ga6, Zn41 and O266; in charge +1 and 0, O138 and O266; in charge −1, Ga6, Zn47 and O266. The energies and levels of such a charge include that rearrangement. With the passivant: In charge +1 the atoms ended in different forms in HSE06 and r²SCAN, so part of their difference is one of structure. With the passivant: In HSE06's charge +5 and 0 the stack has rebonded well beyond the defect, and an atom over 5 Å away has moved by over 1 Å. Its energy and levels include that rearrangement. With the passivant: In HSE06 the far atoms' potential fits the model of charge +5 poorly, so its correction is less sure.", "HSE06": -4.11, "HISS": -4.26, "r²SCAN": -4.22}], "agreement": {"margin": 0.05, "all methods": {"on_each_member's_sign": {"agree": 2, "disagree": 0}, "on_each_pair's_order": {"agree": 0, "disagree": 0, "too_close_to_tell": 1}}, "HISS against HSE06": {"on_each_member's_sign": {"agree": 2, "disagree": 0}, "on_each_pair's_order": {"agree": 0, "disagree": 0, "too_close_to_tell": 1}, "mean_difference": -0.185, "mean_absolute_difference_as_percent_of_the_mean_size": 4.5, "mean_absolute_difference_in_changes_between_members_as_percent_of_their_mean_size": null}, "r²SCAN against HSE06": {"on_each_member's_sign": {"agree": 2, "disagree": 0}, "on_each_pair's_order": {"agree": 0, "disagree": 0, "too_close_to_tell": 1}, "mean_difference": -0.15, "mean_absolute_difference_as_percent_of_the_mean_size": 3.7, "mean_absolute_difference_in_changes_between_members_as_percent_of_their_mean_size": null}}}, {"quantity": "the level +4/+3 with the passivant, in eV over the valence edge of the material that each member names", "methods_and_checks": [{"for": ["25%: a vacancy of Ga, with amorphous InGa₃Zn₂O₈"], "about": "Plane-wave PAW DFT, with waves that fade out about a cutoff of 510 eV and end at 561, the one k-point (¼, ¼, ¼) and 0.01 eV of Gaussian smearing. The meta-GGA r²SCAN and the screened hybrid HSE06 each relaxed all the atoms, at a fixed lattice. The learned potential PET-MAD proposed the forms. Each defect is in its lowest held charge, and a group such as OH is whole unless a note says otherwise. A layer's band edges are calculated apart, in the same functional on a k-mesh, and lined up by the potential at its inner atoms. They are the bulk material's, and lack a thin layer's confinement, though a monolayer's are those of the lone sheet. A crystal's have r²SCAN's shift from spin–orbit coupling, which nothing else has, and a glass's lie in the tails of its bands. Against 10 measured activation energies of H₂'s reaction with dangling bonds and of the H's loss, with zero-point terms, HSE06 was 0.35 eV off on average (16% of their size). That missed our marks, but beat predicting no change between like cases. The others' mean misses were: HISS 0.36 eV (17%), r²SCAN 0.39 eV (18%). At the Si and Ge of a channel, its barriers counted from H₂ in the gas were on average 0.33 eV too low (21%), and its energies to free an H atom 0.48 eV too high (18%). Some of the measured barriers count from H₂ dissolved in the oxide, which could move that first error by 0.1 eV (6%) either way. Those are all in Si, SiGe, SiC or SiO₂, and no other material's, passivant's or step's energy was checked. r²SCAN's anharmonic X–H stretches were on average 2.6% from 12 measured ones, some of them on free surfaces. That failed our check, as it did no better between like cases than predicting no change. Against 10 measured levels of dangling bonds at Si and SiC under SiO₂, HSE06 was 0.58 eV off on average (28% of the gap). That failed our check, as it did no better between like cases than predicting no change. On Si its +1/0 levels were on average 0.31 eV too low (28%), and its 0/−1 levels 0.13 eV too high (12%). On SiC those of a C adatom over a second-layer C, which may not be the measured centre, were 2.01 eV too high (62%). Against 46 measured levels of main-group defects in bulk crystals, placed in the middle of such stacks' channels, HSE06 gave a value for 43, and was 0.13 eV off on average (7% of the gap). That missed our marks, but beat predicting no change between like cases. Against 24 measured levels of transition metals placed likewise, HSE06 was 0.18 eV off on average (13% of the gap). That passed our check. Against 9 measured levels in insulators, which are less surely assigned, HSE06 gave a value for 7, and was 0.54 eV off on average (8% of the insulator's calculated gap), mostly too low. That missed our marks, but beat predicting no change between like cases. Against 36 measured valence offsets at insulators, HSE06 was 0.73 eV off on average (36% of their size), mostly too low. That missed our marks, but beat predicting no change between like cases. HSE06's isotropic hyperfine couplings were a median of 22% from 9 measured ones. That missed our marks, but beat predicting no change between like cases."}, {"for": ["50%: a vacancy of Ga, with amorphous InGaZnO₄"], "about": "Plane-wave PAW DFT, with waves that fade out about a cutoff of 510 eV and end at 561, the one k-point (¼, ¼, ¼) and 0.01 eV of Gaussian smearing. The meta-GGA r²SCAN and the screened hybrid HSE06 each relaxed all the atoms, at a fixed lattice. The learned potential PET-MAD proposed the forms. Each defect is in its lowest held charge, and a group such as OH is whole unless a note says otherwise. A layer's band edges are calculated apart, in the same functional on a k-mesh, and lined up by the potential at its inner atoms. They are the bulk material's, and lack a thin layer's confinement, though a monolayer's are those of the lone sheet. A crystal's have r²SCAN's shift from spin–orbit coupling, which nothing else has, and a glass's lie in the tails of its bands. Against 10 measured activation energies of H₂'s reaction with dangling bonds and of the H's loss, with zero-point terms, HSE06 was 0.35 eV off on average (16% of their size). That missed our marks, but beat predicting no change between like cases. The others' mean misses were: HISS 0.36 eV (17%), r²SCAN 0.39 eV (18%). At the Si and Ge of a channel, its barriers counted from H₂ in the gas were on average 0.33 eV too low (21%), and its energies to free an H atom 0.48 eV too high (18%). Some of the measured barriers count from H₂ dissolved in the oxide, which could move that first error by 0.1 eV (6%) either way. Those are all in Si, SiGe, SiC or SiO₂, and no other material's, passivant's or step's energy was checked. r²SCAN's anharmonic X–H stretches were on average 2.6% from 12 measured ones, some of them on free surfaces. That failed our check, as it did no better between like cases than predicting no change. Against 10 measured levels of dangling bonds at Si and SiC under SiO₂, HSE06 was 0.58 eV off on average (28% of the gap). That failed our check, as it did no better between like cases than predicting no change. On Si its +1/0 levels were on average 0.31 eV too low (28%), and its 0/−1 levels 0.13 eV too high (12%). On SiC those of a C adatom over a second-layer C, which may not be the measured centre, were 2.01 eV too high (62%). Against 46 measured levels of main-group defects in bulk crystals, placed in the middle of such stacks' channels, HSE06 gave a value for 43, and was 0.13 eV off on average (7% of the gap). That missed our marks, but beat predicting no change between like cases. Against 24 measured levels of transition metals placed likewise, HSE06 was 0.18 eV off on average (13% of the gap). That passed our check. Against 9 measured levels in insulators, which are less surely assigned, HSE06 gave a value for 7, and was 0.54 eV off on average (8% of the insulator's calculated gap), mostly too low. That missed our marks, but beat predicting no change between like cases. Against 36 measured valence offsets at insulators, HSE06 was 0.73 eV off on average (36% of their size), mostly too low. That missed our marks, but beat predicting no change between like cases. HSE06's isotropic hyperfine couplings were a median of 22% from 9 measured ones. That missed our marks, but beat predicting no change between like cases. For amorphous Al₂O₃ on amorphous InGaZnO₄, the HSE06 barrier for holes from amorphous InGaZnO₄ into amorphous Al₂O₃, as a mean over its interfaces, is 1.21 eV (127%) under one laboratory's measurement, and has the opposite sign, so which side's band edge is the higher is probably wrong here."}], "members": [{"member": "25%: a vacancy of Ga, with amorphous InGa₃Zn₂O₈", "note": "In HSE06's charge +4 the passivant has left the defect's own atoms, and bonds to O74 and O216. Bare: In HSE06's charge −2 and −3 a neighbouring Zn has moved into the vacant site and left its own, which makes another defect. So a level between such a charge and another joins two different defects. Bare: In HSE06 these atoms have left their sites in the clean stack, by up to 2.0 Å: in charge 0 and −1, Zn47 and O138. The energies and levels of such a charge include that rearrangement. With the passivant: In HSE06 these atoms have left their sites in the clean stack, by up to 1.9 Å: in charge +2 and +1, O138 and O266. The energies and levels of such a charge include that rearrangement. With the passivant: In charge 0 the atoms ended in different forms in HSE06 and r²SCAN, so part of their difference is one of structure. With the passivant: In HSE06 the far atoms' potential fits the model of charge +4 poorly, so its correction is less sure.", "HSE06": -0.35, "HISS": 0.37, "TASK": -1.94}, {"member": "50%: a vacancy of Ga, with amorphous InGaZnO₄", "note": "In HSE06 these two charges are never the lowest together. In HSE06's charge +5 the passivant has left the defect's own atoms, and bonds to O246 and O264. In HSE06's charge −1 the passivant has left the defect's own atoms, and bonds to O224 and O246. Bare: In HSE06 these atoms have left their sites in the clean stack, by up to 2.6 Å: in charge +3 and +1, O268; in charge +2, O138, O266 and O268; in charge 0, O266. The energies and levels of such a charge include that rearrangement. Bare: In charge +2 and −3 the atoms ended in different forms in HSE06 and r²SCAN, so part of their difference is one of structure. Bare: In HSE06's charge +3 the stack has rebonded well beyond the defect, and an atom over 5 Å away has moved by over 1 Å. Its energy and levels include that rearrangement. Bare: In HSE06 the far atoms' potential fits the model of charge −3 poorly, so its correction is less sure. With the passivant: In HSE06 these atoms have left their sites in the clean stack, by up to 3.0 Å: in charge +5, Ga6, Zn41, O243, O266 and O268; in charge +4 and +3, Ga6, Zn41 and O268; in charge +2, Ga6, Zn41 and O266; in charge +1 and 0, O138 and O266; in charge −1, Ga6, Zn47 and O266. The energies and levels of such a charge include that rearrangement. With the passivant: In charge +1 the atoms ended in different forms in HSE06 and r²SCAN, so part of their difference is one of structure. With the passivant: In HSE06's charge +5 and 0 the stack has rebonded well beyond the defect, and an atom over 5 Å away has moved by over 1 Å. Its energy and levels include that rearrangement. With the passivant: In HSE06 the far atoms' potential fits the model of charge +5 poorly, so its correction is less sure.", "HSE06": -0.13, "HISS": 0.31, "TASK": -1.29}], "agreement": {"margin": 0.05, "HISS against HSE06": {"on_each_member's_sign": {"agree": 0, "disagree": 2}, "on_each_pair's_order": {"agree": 0, "disagree": 1}, "mean_difference": 0.58, "mean_absolute_difference_as_percent_of_the_mean_size": 241.7, "mean_absolute_difference_in_changes_between_members_as_percent_of_their_mean_size": 127.3}, "TASK against HSE06": {"on_each_member's_sign": {"agree": 2, "disagree": 0}, "on_each_pair's_order": {"agree": 1, "disagree": 0}, "mean_difference": -1.38, "mean_absolute_difference_as_percent_of_the_mean_size": 572.9, "mean_absolute_difference_in_changes_between_members_as_percent_of_their_mean_size": 195.5}}}, {"quantity": "the level +3/+2 with the passivant, in eV over the valence edge of the material that each member names", "methods_and_checks": [{"for": ["25%: a vacancy of Ga, with amorphous InGa₃Zn₂O₈"], "about": "Plane-wave PAW DFT, with waves that fade out about a cutoff of 510 eV and end at 561, the one k-point (¼, ¼, ¼) and 0.01 eV of Gaussian smearing. The meta-GGA r²SCAN and the screened hybrid HSE06 each relaxed all the atoms, at a fixed lattice. The learned potential PET-MAD proposed the forms. Each defect is in its lowest held charge, and a group such as OH is whole unless a note says otherwise. A layer's band edges are calculated apart, in the same functional on a k-mesh, and lined up by the potential at its inner atoms. They are the bulk material's, and lack a thin layer's confinement, though a monolayer's are those of the lone sheet. A crystal's have r²SCAN's shift from spin–orbit coupling, which nothing else has, and a glass's lie in the tails of its bands. Against 10 measured activation energies of H₂'s reaction with dangling bonds and of the H's loss, with zero-point terms, HSE06 was 0.35 eV off on average (16% of their size). That missed our marks, but beat predicting no change between like cases. The others' mean misses were: HISS 0.36 eV (17%), r²SCAN 0.39 eV (18%). At the Si and Ge of a channel, its barriers counted from H₂ in the gas were on average 0.33 eV too low (21%), and its energies to free an H atom 0.48 eV too high (18%). Some of the measured barriers count from H₂ dissolved in the oxide, which could move that first error by 0.1 eV (6%) either way. Those are all in Si, SiGe, SiC or SiO₂, and no other material's, passivant's or step's energy was checked. r²SCAN's anharmonic X–H stretches were on average 2.6% from 12 measured ones, some of them on free surfaces. That failed our check, as it did no better between like cases than predicting no change. Against 10 measured levels of dangling bonds at Si and SiC under SiO₂, HSE06 was 0.58 eV off on average (28% of the gap). That failed our check, as it did no better between like cases than predicting no change. On Si its +1/0 levels were on average 0.31 eV too low (28%), and its 0/−1 levels 0.13 eV too high (12%). On SiC those of a C adatom over a second-layer C, which may not be the measured centre, were 2.01 eV too high (62%). Against 46 measured levels of main-group defects in bulk crystals, placed in the middle of such stacks' channels, HSE06 gave a value for 43, and was 0.13 eV off on average (7% of the gap). That missed our marks, but beat predicting no change between like cases. Against 24 measured levels of transition metals placed likewise, HSE06 was 0.18 eV off on average (13% of the gap). That passed our check. Against 9 measured levels in insulators, which are less surely assigned, HSE06 gave a value for 7, and was 0.54 eV off on average (8% of the insulator's calculated gap), mostly too low. That missed our marks, but beat predicting no change between like cases. Against 36 measured valence offsets at insulators, HSE06 was 0.73 eV off on average (36% of their size), mostly too low. That missed our marks, but beat predicting no change between like cases. HSE06's isotropic hyperfine couplings were a median of 22% from 9 measured ones. That missed our marks, but beat predicting no change between like cases."}, {"for": ["50%: a vacancy of Ga, with amorphous InGaZnO₄"], "about": "Plane-wave PAW DFT, with waves that fade out about a cutoff of 510 eV and end at 561, the one k-point (¼, ¼, ¼) and 0.01 eV of Gaussian smearing. The meta-GGA r²SCAN and the screened hybrid HSE06 each relaxed all the atoms, at a fixed lattice. The learned potential PET-MAD proposed the forms. Each defect is in its lowest held charge, and a group such as OH is whole unless a note says otherwise. A layer's band edges are calculated apart, in the same functional on a k-mesh, and lined up by the potential at its inner atoms. They are the bulk material's, and lack a thin layer's confinement, though a monolayer's are those of the lone sheet. A crystal's have r²SCAN's shift from spin–orbit coupling, which nothing else has, and a glass's lie in the tails of its bands. Against 10 measured activation energies of H₂'s reaction with dangling bonds and of the H's loss, with zero-point terms, HSE06 was 0.35 eV off on average (16% of their size). That missed our marks, but beat predicting no change between like cases. The others' mean misses were: HISS 0.36 eV (17%), r²SCAN 0.39 eV (18%). At the Si and Ge of a channel, its barriers counted from H₂ in the gas were on average 0.33 eV too low (21%), and its energies to free an H atom 0.48 eV too high (18%). Some of the measured barriers count from H₂ dissolved in the oxide, which could move that first error by 0.1 eV (6%) either way. Those are all in Si, SiGe, SiC or SiO₂, and no other material's, passivant's or step's energy was checked. r²SCAN's anharmonic X–H stretches were on average 2.6% from 12 measured ones, some of them on free surfaces. That failed our check, as it did no better between like cases than predicting no change. Against 10 measured levels of dangling bonds at Si and SiC under SiO₂, HSE06 was 0.58 eV off on average (28% of the gap). That failed our check, as it did no better between like cases than predicting no change. On Si its +1/0 levels were on average 0.31 eV too low (28%), and its 0/−1 levels 0.13 eV too high (12%). On SiC those of a C adatom over a second-layer C, which may not be the measured centre, were 2.01 eV too high (62%). Against 46 measured levels of main-group defects in bulk crystals, placed in the middle of such stacks' channels, HSE06 gave a value for 43, and was 0.13 eV off on average (7% of the gap). That missed our marks, but beat predicting no change between like cases. Against 24 measured levels of transition metals placed likewise, HSE06 was 0.18 eV off on average (13% of the gap). That passed our check. Against 9 measured levels in insulators, which are less surely assigned, HSE06 gave a value for 7, and was 0.54 eV off on average (8% of the insulator's calculated gap), mostly too low. That missed our marks, but beat predicting no change between like cases. Against 36 measured valence offsets at insulators, HSE06 was 0.73 eV off on average (36% of their size), mostly too low. That missed our marks, but beat predicting no change between like cases. HSE06's isotropic hyperfine couplings were a median of 22% from 9 measured ones. That missed our marks, but beat predicting no change between like cases. For amorphous Al₂O₃ on amorphous InGaZnO₄, the HSE06 barrier for holes from amorphous InGaZnO₄ into amorphous Al₂O₃, as a mean over its interfaces, is 1.21 eV (127%) under one laboratory's measurement, and has the opposite sign, so which side's band edge is the higher is probably wrong here."}], "members": [{"member": "25%: a vacancy of Ga, with amorphous InGa₃Zn₂O₈", "note": "In HSE06's charge +4 the passivant has left the defect's own atoms, and bonds to O74 and O216. Bare: In HSE06's charge −2 and −3 a neighbouring Zn has moved into the vacant site and left its own, which makes another defect. So a level between such a charge and another joins two different defects. Bare: In HSE06 these atoms have left their sites in the clean stack, by up to 2.0 Å: in charge 0 and −1, Zn47 and O138. The energies and levels of such a charge include that rearrangement. With the passivant: In HSE06 these atoms have left their sites in the clean stack, by up to 1.9 Å: in charge +2 and +1, O138 and O266. The energies and levels of such a charge include that rearrangement. With the passivant: In charge 0 the atoms ended in different forms in HSE06 and r²SCAN, so part of their difference is one of structure. With the passivant: In HSE06 the far atoms' potential fits the model of charge +4 poorly, so its correction is less sure.", "HSE06": 0.44, "HISS": 0.84, "TASK": -0.07, "r²SCAN": -0.34}, {"member": "50%: a vacancy of Ga, with amorphous InGaZnO₄", "note": "In HSE06 these two charges are never the lowest together. In HSE06's charge +5 the passivant has left the defect's own atoms, and bonds to O246 and O264. In HSE06's charge −1 the passivant has left the defect's own atoms, and bonds to O224 and O246. Bare: In HSE06 these atoms have left their sites in the clean stack, by up to 2.6 Å: in charge +3 and +1, O268; in charge +2, O138, O266 and O268; in charge 0, O266. The energies and levels of such a charge include that rearrangement. Bare: In charge +2 and −3 the atoms ended in different forms in HSE06 and r²SCAN, so part of their difference is one of structure. Bare: In HSE06's charge +3 the stack has rebonded well beyond the defect, and an atom over 5 Å away has moved by over 1 Å. Its energy and levels include that rearrangement. Bare: In HSE06 the far atoms' potential fits the model of charge −3 poorly, so its correction is less sure. With the passivant: In HSE06 these atoms have left their sites in the clean stack, by up to 3.0 Å: in charge +5, Ga6, Zn41, O243, O266 and O268; in charge +4 and +3, Ga6, Zn41 and O268; in charge +2, Ga6, Zn41 and O266; in charge +1 and 0, O138 and O266; in charge −1, Ga6, Zn47 and O266. The energies and levels of such a charge include that rearrangement. With the passivant: In charge +1 the atoms ended in different forms in HSE06 and r²SCAN, so part of their difference is one of structure. With the passivant: In HSE06's charge +5 and 0 the stack has rebonded well beyond the defect, and an atom over 5 Å away has moved by over 1 Å. Its energy and levels include that rearrangement. With the passivant: In HSE06 the far atoms' potential fits the model of charge +5 poorly, so its correction is less sure.", "HSE06": 0.85, "HISS": 1.35, "TASK": 0.24, "r²SCAN": -0.12}], "agreement": {"margin": 0.05, "HISS against HSE06": {"on_each_member's_sign": {"agree": 2, "disagree": 0}, "on_each_pair's_order": {"agree": 1, "disagree": 0}, "mean_difference": 0.45, "mean_absolute_difference_as_percent_of_the_mean_size": 69.8, "mean_absolute_difference_in_changes_between_members_as_percent_of_their_mean_size": 24.4}, "TASK against HSE06": {"on_each_member's_sign": {"agree": 1, "disagree": 1}, "on_each_pair's_order": {"agree": 1, "disagree": 0}, "mean_difference": -0.56, "mean_absolute_difference_as_percent_of_the_mean_size": 86.8, "mean_absolute_difference_in_changes_between_members_as_percent_of_their_mean_size": 24.4}, "r²SCAN against HSE06": {"on_each_member's_sign": {"agree": 0, "disagree": 2}, "on_each_pair's_order": {"agree": 1, "disagree": 0}, "mean_difference": -0.875, "mean_absolute_difference_as_percent_of_the_mean_size": 135.7, "mean_absolute_difference_in_changes_between_members_as_percent_of_their_mean_size": 46.3}}}, {"quantity": "the level +2/+1 with the passivant, in eV over the valence edge of the material that each member names", "methods_and_checks": [{"for": ["25%: a vacancy of Ga, with amorphous InGa₃Zn₂O₈"], "about": "Plane-wave PAW DFT, with waves that fade out about a cutoff of 510 eV and end at 561, the one k-point (¼, ¼, ¼) and 0.01 eV of Gaussian smearing. The meta-GGA r²SCAN and the screened hybrid HSE06 each relaxed all the atoms, at a fixed lattice. The learned potential PET-MAD proposed the forms. Each defect is in its lowest held charge, and a group such as OH is whole unless a note says otherwise. A layer's band edges are calculated apart, in the same functional on a k-mesh, and lined up by the potential at its inner atoms. They are the bulk material's, and lack a thin layer's confinement, though a monolayer's are those of the lone sheet. A crystal's have r²SCAN's shift from spin–orbit coupling, which nothing else has, and a glass's lie in the tails of its bands. Against 10 measured activation energies of H₂'s reaction with dangling bonds and of the H's loss, with zero-point terms, HSE06 was 0.35 eV off on average (16% of their size). That missed our marks, but beat predicting no change between like cases. The others' mean misses were: HISS 0.36 eV (17%), r²SCAN 0.39 eV (18%). At the Si and Ge of a channel, its barriers counted from H₂ in the gas were on average 0.33 eV too low (21%), and its energies to free an H atom 0.48 eV too high (18%). Some of the measured barriers count from H₂ dissolved in the oxide, which could move that first error by 0.1 eV (6%) either way. Those are all in Si, SiGe, SiC or SiO₂, and no other material's, passivant's or step's energy was checked. r²SCAN's anharmonic X–H stretches were on average 2.6% from 12 measured ones, some of them on free surfaces. That failed our check, as it did no better between like cases than predicting no change. Against 10 measured levels of dangling bonds at Si and SiC under SiO₂, HSE06 was 0.58 eV off on average (28% of the gap). That failed our check, as it did no better between like cases than predicting no change. On Si its +1/0 levels were on average 0.31 eV too low (28%), and its 0/−1 levels 0.13 eV too high (12%). On SiC those of a C adatom over a second-layer C, which may not be the measured centre, were 2.01 eV too high (62%). Against 46 measured levels of main-group defects in bulk crystals, placed in the middle of such stacks' channels, HSE06 gave a value for 43, and was 0.13 eV off on average (7% of the gap). That missed our marks, but beat predicting no change between like cases. Against 24 measured levels of transition metals placed likewise, HSE06 was 0.18 eV off on average (13% of the gap). That passed our check. Against 9 measured levels in insulators, which are less surely assigned, HSE06 gave a value for 7, and was 0.54 eV off on average (8% of the insulator's calculated gap), mostly too low. That missed our marks, but beat predicting no change between like cases. Against 36 measured valence offsets at insulators, HSE06 was 0.73 eV off on average (36% of their size), mostly too low. That missed our marks, but beat predicting no change between like cases. HSE06's isotropic hyperfine couplings were a median of 22% from 9 measured ones. That missed our marks, but beat predicting no change between like cases."}, {"for": ["50%: a vacancy of Ga, with amorphous InGaZnO₄"], "about": "Plane-wave PAW DFT, with waves that fade out about a cutoff of 510 eV and end at 561, the one k-point (¼, ¼, ¼) and 0.01 eV of Gaussian smearing. The meta-GGA r²SCAN and the screened hybrid HSE06 each relaxed all the atoms, at a fixed lattice. The learned potential PET-MAD proposed the forms. Each defect is in its lowest held charge, and a group such as OH is whole unless a note says otherwise. A layer's band edges are calculated apart, in the same functional on a k-mesh, and lined up by the potential at its inner atoms. They are the bulk material's, and lack a thin layer's confinement, though a monolayer's are those of the lone sheet. A crystal's have r²SCAN's shift from spin–orbit coupling, which nothing else has, and a glass's lie in the tails of its bands. Against 10 measured activation energies of H₂'s reaction with dangling bonds and of the H's loss, with zero-point terms, HSE06 was 0.35 eV off on average (16% of their size). That missed our marks, but beat predicting no change between like cases. The others' mean misses were: HISS 0.36 eV (17%), r²SCAN 0.39 eV (18%). At the Si and Ge of a channel, its barriers counted from H₂ in the gas were on average 0.33 eV too low (21%), and its energies to free an H atom 0.48 eV too high (18%). Some of the measured barriers count from H₂ dissolved in the oxide, which could move that first error by 0.1 eV (6%) either way. Those are all in Si, SiGe, SiC or SiO₂, and no other material's, passivant's or step's energy was checked. r²SCAN's anharmonic X–H stretches were on average 2.6% from 12 measured ones, some of them on free surfaces. That failed our check, as it did no better between like cases than predicting no change. Against 10 measured levels of dangling bonds at Si and SiC under SiO₂, HSE06 was 0.58 eV off on average (28% of the gap). That failed our check, as it did no better between like cases than predicting no change. On Si its +1/0 levels were on average 0.31 eV too low (28%), and its 0/−1 levels 0.13 eV too high (12%). On SiC those of a C adatom over a second-layer C, which may not be the measured centre, were 2.01 eV too high (62%). Against 46 measured levels of main-group defects in bulk crystals, placed in the middle of such stacks' channels, HSE06 gave a value for 43, and was 0.13 eV off on average (7% of the gap). That missed our marks, but beat predicting no change between like cases. Against 24 measured levels of transition metals placed likewise, HSE06 was 0.18 eV off on average (13% of the gap). That passed our check. Against 9 measured levels in insulators, which are less surely assigned, HSE06 gave a value for 7, and was 0.54 eV off on average (8% of the insulator's calculated gap), mostly too low. That missed our marks, but beat predicting no change between like cases. Against 36 measured valence offsets at insulators, HSE06 was 0.73 eV off on average (36% of their size), mostly too low. That missed our marks, but beat predicting no change between like cases. HSE06's isotropic hyperfine couplings were a median of 22% from 9 measured ones. That missed our marks, but beat predicting no change between like cases. For amorphous Al₂O₃ on amorphous InGaZnO₄, the HSE06 barrier for holes from amorphous InGaZnO₄ into amorphous Al₂O₃, as a mean over its interfaces, is 1.21 eV (127%) under one laboratory's measurement, and has the opposite sign, so which side's band edge is the higher is probably wrong here."}], "members": [{"member": "25%: a vacancy of Ga, with amorphous InGa₃Zn₂O₈", "note": "In HSE06's charge +4 the passivant has left the defect's own atoms, and bonds to O74 and O216. Bare: In HSE06's charge −2 and −3 a neighbouring Zn has moved into the vacant site and left its own, which makes another defect. So a level between such a charge and another joins two different defects. Bare: In HSE06 these atoms have left their sites in the clean stack, by up to 2.0 Å: in charge 0 and −1, Zn47 and O138. The energies and levels of such a charge include that rearrangement. With the passivant: In HSE06 these atoms have left their sites in the clean stack, by up to 1.9 Å: in charge +2 and +1, O138 and O266. The energies and levels of such a charge include that rearrangement. With the passivant: In charge 0 the atoms ended in different forms in HSE06 and r²SCAN, so part of their difference is one of structure. With the passivant: In HSE06 the far atoms' potential fits the model of charge +4 poorly, so its correction is less sure.", "HSE06": 1.25, "HISS": 1.86, "TASK": 0.11, "r²SCAN": 0.27}, {"member": "50%: a vacancy of Ga, with amorphous InGaZnO₄", "note": "In HSE06 these two charges are never the lowest together. In HSE06's charge +5 the passivant has left the defect's own atoms, and bonds to O246 and O264. In HSE06's charge −1 the passivant has left the defect's own atoms, and bonds to O224 and O246. Bare: In HSE06 these atoms have left their sites in the clean stack, by up to 2.6 Å: in charge +3 and +1, O268; in charge +2, O138, O266 and O268; in charge 0, O266. The energies and levels of such a charge include that rearrangement. Bare: In charge +2 and −3 the atoms ended in different forms in HSE06 and r²SCAN, so part of their difference is one of structure. Bare: In HSE06's charge +3 the stack has rebonded well beyond the defect, and an atom over 5 Å away has moved by over 1 Å. Its energy and levels include that rearrangement. Bare: In HSE06 the far atoms' potential fits the model of charge −3 poorly, so its correction is less sure. With the passivant: In HSE06 these atoms have left their sites in the clean stack, by up to 3.0 Å: in charge +5, Ga6, Zn41, O243, O266 and O268; in charge +4 and +3, Ga6, Zn41 and O268; in charge +2, Ga6, Zn41 and O266; in charge +1 and 0, O138 and O266; in charge −1, Ga6, Zn47 and O266. The energies and levels of such a charge include that rearrangement. With the passivant: In charge +1 the atoms ended in different forms in HSE06 and r²SCAN, so part of their difference is one of structure. With the passivant: In HSE06's charge +5 and 0 the stack has rebonded well beyond the defect, and an atom over 5 Å away has moved by over 1 Å. Its energy and levels include that rearrangement. With the passivant: In HSE06 the far atoms' potential fits the model of charge +5 poorly, so its correction is less sure.", "HSE06": 0.45, "HISS": 1.03, "TASK": -0.77, "r²SCAN": -0.53}], "agreement": {"margin": 0.05, "HISS against HSE06": {"on_each_member's_sign": {"agree": 2, "disagree": 0}, "on_each_pair's_order": {"agree": 1, "disagree": 0}, "mean_difference": 0.595, "mean_absolute_difference_as_percent_of_the_mean_size": 70.0, "mean_absolute_difference_in_changes_between_members_as_percent_of_their_mean_size": 3.8}, "TASK against HSE06": {"on_each_member's_sign": {"agree": 1, "disagree": 1}, "on_each_pair's_order": {"agree": 1, "disagree": 0}, "mean_difference": -1.18, "mean_absolute_difference_as_percent_of_the_mean_size": 138.8, "mean_absolute_difference_in_changes_between_members_as_percent_of_their_mean_size": 10.0}, "r²SCAN against HSE06": {"on_each_member's_sign": {"agree": 1, "disagree": 1}, "on_each_pair's_order": {"agree": 1, "disagree": 0}, "mean_difference": -0.98, "mean_absolute_difference_as_percent_of_the_mean_size": 115.3, "mean_absolute_difference_in_changes_between_members_as_percent_of_their_mean_size": 0.0}}}, {"quantity": "the level +1/0 with the passivant, in eV over the valence edge of the material that each member names", "methods_and_checks": [{"for": ["25%: a vacancy of Ga, with amorphous InGa₃Zn₂O₈"], "about": "Plane-wave PAW DFT, with waves that fade out about a cutoff of 510 eV and end at 561, the one k-point (¼, ¼, ¼) and 0.01 eV of Gaussian smearing. The meta-GGA r²SCAN and the screened hybrid HSE06 each relaxed all the atoms, at a fixed lattice. The learned potential PET-MAD proposed the forms. Each defect is in its lowest held charge, and a group such as OH is whole unless a note says otherwise. A layer's band edges are calculated apart, in the same functional on a k-mesh, and lined up by the potential at its inner atoms. They are the bulk material's, and lack a thin layer's confinement, though a monolayer's are those of the lone sheet. A crystal's have r²SCAN's shift from spin–orbit coupling, which nothing else has, and a glass's lie in the tails of its bands. Against 10 measured activation energies of H₂'s reaction with dangling bonds and of the H's loss, with zero-point terms, HSE06 was 0.35 eV off on average (16% of their size). That missed our marks, but beat predicting no change between like cases. The others' mean misses were: HISS 0.36 eV (17%), r²SCAN 0.39 eV (18%). At the Si and Ge of a channel, its barriers counted from H₂ in the gas were on average 0.33 eV too low (21%), and its energies to free an H atom 0.48 eV too high (18%). Some of the measured barriers count from H₂ dissolved in the oxide, which could move that first error by 0.1 eV (6%) either way. Those are all in Si, SiGe, SiC or SiO₂, and no other material's, passivant's or step's energy was checked. r²SCAN's anharmonic X–H stretches were on average 2.6% from 12 measured ones, some of them on free surfaces. That failed our check, as it did no better between like cases than predicting no change. Against 10 measured levels of dangling bonds at Si and SiC under SiO₂, HSE06 was 0.58 eV off on average (28% of the gap). That failed our check, as it did no better between like cases than predicting no change. On Si its +1/0 levels were on average 0.31 eV too low (28%), and its 0/−1 levels 0.13 eV too high (12%). On SiC those of a C adatom over a second-layer C, which may not be the measured centre, were 2.01 eV too high (62%). Against 46 measured levels of main-group defects in bulk crystals, placed in the middle of such stacks' channels, HSE06 gave a value for 43, and was 0.13 eV off on average (7% of the gap). That missed our marks, but beat predicting no change between like cases. Against 24 measured levels of transition metals placed likewise, HSE06 was 0.18 eV off on average (13% of the gap). That passed our check. Against 9 measured levels in insulators, which are less surely assigned, HSE06 gave a value for 7, and was 0.54 eV off on average (8% of the insulator's calculated gap), mostly too low. That missed our marks, but beat predicting no change between like cases. Against 36 measured valence offsets at insulators, HSE06 was 0.73 eV off on average (36% of their size), mostly too low. That missed our marks, but beat predicting no change between like cases. HSE06's isotropic hyperfine couplings were a median of 22% from 9 measured ones. That missed our marks, but beat predicting no change between like cases."}, {"for": ["50%: a vacancy of Ga, with amorphous InGaZnO₄"], "about": "Plane-wave PAW DFT, with waves that fade out about a cutoff of 510 eV and end at 561, the one k-point (¼, ¼, ¼) and 0.01 eV of Gaussian smearing. The meta-GGA r²SCAN and the screened hybrid HSE06 each relaxed all the atoms, at a fixed lattice. The learned potential PET-MAD proposed the forms. Each defect is in its lowest held charge, and a group such as OH is whole unless a note says otherwise. A layer's band edges are calculated apart, in the same functional on a k-mesh, and lined up by the potential at its inner atoms. They are the bulk material's, and lack a thin layer's confinement, though a monolayer's are those of the lone sheet. A crystal's have r²SCAN's shift from spin–orbit coupling, which nothing else has, and a glass's lie in the tails of its bands. Against 10 measured activation energies of H₂'s reaction with dangling bonds and of the H's loss, with zero-point terms, HSE06 was 0.35 eV off on average (16% of their size). That missed our marks, but beat predicting no change between like cases. The others' mean misses were: HISS 0.36 eV (17%), r²SCAN 0.39 eV (18%). At the Si and Ge of a channel, its barriers counted from H₂ in the gas were on average 0.33 eV too low (21%), and its energies to free an H atom 0.48 eV too high (18%). Some of the measured barriers count from H₂ dissolved in the oxide, which could move that first error by 0.1 eV (6%) either way. Those are all in Si, SiGe, SiC or SiO₂, and no other material's, passivant's or step's energy was checked. r²SCAN's anharmonic X–H stretches were on average 2.6% from 12 measured ones, some of them on free surfaces. That failed our check, as it did no better between like cases than predicting no change. Against 10 measured levels of dangling bonds at Si and SiC under SiO₂, HSE06 was 0.58 eV off on average (28% of the gap). That failed our check, as it did no better between like cases than predicting no change. On Si its +1/0 levels were on average 0.31 eV too low (28%), and its 0/−1 levels 0.13 eV too high (12%). On SiC those of a C adatom over a second-layer C, which may not be the measured centre, were 2.01 eV too high (62%). Against 46 measured levels of main-group defects in bulk crystals, placed in the middle of such stacks' channels, HSE06 gave a value for 43, and was 0.13 eV off on average (7% of the gap). That missed our marks, but beat predicting no change between like cases. Against 24 measured levels of transition metals placed likewise, HSE06 was 0.18 eV off on average (13% of the gap). That passed our check. Against 9 measured levels in insulators, which are less surely assigned, HSE06 gave a value for 7, and was 0.54 eV off on average (8% of the insulator's calculated gap), mostly too low. That missed our marks, but beat predicting no change between like cases. Against 36 measured valence offsets at insulators, HSE06 was 0.73 eV off on average (36% of their size), mostly too low. That missed our marks, but beat predicting no change between like cases. HSE06's isotropic hyperfine couplings were a median of 22% from 9 measured ones. That missed our marks, but beat predicting no change between like cases. For amorphous Al₂O₃ on amorphous InGaZnO₄, the HSE06 barrier for holes from amorphous InGaZnO₄ into amorphous Al₂O₃, as a mean over its interfaces, is 1.21 eV (127%) under one laboratory's measurement, and has the opposite sign, so which side's band edge is the higher is probably wrong here."}], "members": [{"member": "25%: a vacancy of Ga, with amorphous InGa₃Zn₂O₈", "note": "In HSE06 these two charges are never the lowest together. In HSE06's charge +4 the passivant has left the defect's own atoms, and bonds to O74 and O216. Bare: In HSE06's charge −2 and −3 a neighbouring Zn has moved into the vacant site and left its own, which makes another defect. So a level between such a charge and another joins two different defects. Bare: In HSE06 these atoms have left their sites in the clean stack, by up to 2.0 Å: in charge 0 and −1, Zn47 and O138. The energies and levels of such a charge include that rearrangement. With the passivant: In HSE06 these atoms have left their sites in the clean stack, by up to 1.9 Å: in charge +2 and +1, O138 and O266. The energies and levels of such a charge include that rearrangement. With the passivant: In charge 0 the atoms ended in different forms in HSE06 and r²SCAN, so part of their difference is one of structure. With the passivant: In HSE06 the far atoms' potential fits the model of charge +4 poorly, so its correction is less sure.", "HSE06": 2.34, "HISS": 2.83, "TASK": 0.62, "r²SCAN": 1.39}, {"member": "50%: a vacancy of Ga, with amorphous InGaZnO₄", "note": "In HSE06 these two charges are never the lowest together. In HSE06's charge +5 the passivant has left the defect's own atoms, and bonds to O246 and O264. In HSE06's charge −1 the passivant has left the defect's own atoms, and bonds to O224 and O246. Bare: In HSE06 these atoms have left their sites in the clean stack, by up to 2.6 Å: in charge +3 and +1, O268; in charge +2, O138, O266 and O268; in charge 0, O266. The energies and levels of such a charge include that rearrangement. Bare: In charge +2 and −3 the atoms ended in different forms in HSE06 and r²SCAN, so part of their difference is one of structure. Bare: In HSE06's charge +3 the stack has rebonded well beyond the defect, and an atom over 5 Å away has moved by over 1 Å. Its energy and levels include that rearrangement. Bare: In HSE06 the far atoms' potential fits the model of charge −3 poorly, so its correction is less sure. With the passivant: In HSE06 these atoms have left their sites in the clean stack, by up to 3.0 Å: in charge +5, Ga6, Zn41, O243, O266 and O268; in charge +4 and +3, Ga6, Zn41 and O268; in charge +2, Ga6, Zn41 and O266; in charge +1 and 0, O138 and O266; in charge −1, Ga6, Zn47 and O266. The energies and levels of such a charge include that rearrangement. With the passivant: In charge +1 the atoms ended in different forms in HSE06 and r²SCAN, so part of their difference is one of structure. With the passivant: In HSE06's charge +5 and 0 the stack has rebonded well beyond the defect, and an atom over 5 Å away has moved by over 1 Å. Its energy and levels include that rearrangement. With the passivant: In HSE06 the far atoms' potential fits the model of charge +5 poorly, so its correction is less sure.", "TASK": 0.3}]}, {"quantity": "the level +1/−1 with the passivant, in eV over the valence edge of the material that each member names", "methods_and_checks": [{"for": ["25%: a vacancy of Ga, with amorphous InGa₃Zn₂O₈"], "about": "Plane-wave PAW DFT, with waves that fade out about a cutoff of 510 eV and end at 561, the one k-point (¼, ¼, ¼) and 0.01 eV of Gaussian smearing. The meta-GGA r²SCAN and the screened hybrid HSE06 each relaxed all the atoms, at a fixed lattice. The learned potential PET-MAD proposed the forms. Each defect is in its lowest held charge, and a group such as OH is whole unless a note says otherwise. A layer's band edges are calculated apart, in the same functional on a k-mesh, and lined up by the potential at its inner atoms. They are the bulk material's, and lack a thin layer's confinement, though a monolayer's are those of the lone sheet. A crystal's have r²SCAN's shift from spin–orbit coupling, which nothing else has, and a glass's lie in the tails of its bands. Against 10 measured activation energies of H₂'s reaction with dangling bonds and of the H's loss, with zero-point terms, HSE06 was 0.35 eV off on average (16% of their size). That missed our marks, but beat predicting no change between like cases. The others' mean misses were: HISS 0.36 eV (17%), r²SCAN 0.39 eV (18%). At the Si and Ge of a channel, its barriers counted from H₂ in the gas were on average 0.33 eV too low (21%), and its energies to free an H atom 0.48 eV too high (18%). Some of the measured barriers count from H₂ dissolved in the oxide, which could move that first error by 0.1 eV (6%) either way. Those are all in Si, SiGe, SiC or SiO₂, and no other material's, passivant's or step's energy was checked. r²SCAN's anharmonic X–H stretches were on average 2.6% from 12 measured ones, some of them on free surfaces. That failed our check, as it did no better between like cases than predicting no change. Against 10 measured levels of dangling bonds at Si and SiC under SiO₂, HSE06 was 0.58 eV off on average (28% of the gap). That failed our check, as it did no better between like cases than predicting no change. On Si its +1/0 levels were on average 0.31 eV too low (28%), and its 0/−1 levels 0.13 eV too high (12%). On SiC those of a C adatom over a second-layer C, which may not be the measured centre, were 2.01 eV too high (62%). Against 46 measured levels of main-group defects in bulk crystals, placed in the middle of such stacks' channels, HSE06 gave a value for 43, and was 0.13 eV off on average (7% of the gap). That missed our marks, but beat predicting no change between like cases. Against 24 measured levels of transition metals placed likewise, HSE06 was 0.18 eV off on average (13% of the gap). That passed our check. Against 9 measured levels in insulators, which are less surely assigned, HSE06 gave a value for 7, and was 0.54 eV off on average (8% of the insulator's calculated gap), mostly too low. That missed our marks, but beat predicting no change between like cases. Against 36 measured valence offsets at insulators, HSE06 was 0.73 eV off on average (36% of their size), mostly too low. That missed our marks, but beat predicting no change between like cases. HSE06's isotropic hyperfine couplings were a median of 22% from 9 measured ones. That missed our marks, but beat predicting no change between like cases."}, {"for": ["50%: a vacancy of Ga, with amorphous InGaZnO₄"], "about": "Plane-wave PAW DFT, with waves that fade out about a cutoff of 510 eV and end at 561, the one k-point (¼, ¼, ¼) and 0.01 eV of Gaussian smearing. The meta-GGA r²SCAN and the screened hybrid HSE06 each relaxed all the atoms, at a fixed lattice. The learned potential PET-MAD proposed the forms. Each defect is in its lowest held charge, and a group such as OH is whole unless a note says otherwise. A layer's band edges are calculated apart, in the same functional on a k-mesh, and lined up by the potential at its inner atoms. They are the bulk material's, and lack a thin layer's confinement, though a monolayer's are those of the lone sheet. A crystal's have r²SCAN's shift from spin–orbit coupling, which nothing else has, and a glass's lie in the tails of its bands. Against 10 measured activation energies of H₂'s reaction with dangling bonds and of the H's loss, with zero-point terms, HSE06 was 0.35 eV off on average (16% of their size). That missed our marks, but beat predicting no change between like cases. The others' mean misses were: HISS 0.36 eV (17%), r²SCAN 0.39 eV (18%). At the Si and Ge of a channel, its barriers counted from H₂ in the gas were on average 0.33 eV too low (21%), and its energies to free an H atom 0.48 eV too high (18%). Some of the measured barriers count from H₂ dissolved in the oxide, which could move that first error by 0.1 eV (6%) either way. Those are all in Si, SiGe, SiC or SiO₂, and no other material's, passivant's or step's energy was checked. r²SCAN's anharmonic X–H stretches were on average 2.6% from 12 measured ones, some of them on free surfaces. That failed our check, as it did no better between like cases than predicting no change. Against 10 measured levels of dangling bonds at Si and SiC under SiO₂, HSE06 was 0.58 eV off on average (28% of the gap). That failed our check, as it did no better between like cases than predicting no change. On Si its +1/0 levels were on average 0.31 eV too low (28%), and its 0/−1 levels 0.13 eV too high (12%). On SiC those of a C adatom over a second-layer C, which may not be the measured centre, were 2.01 eV too high (62%). Against 46 measured levels of main-group defects in bulk crystals, placed in the middle of such stacks' channels, HSE06 gave a value for 43, and was 0.13 eV off on average (7% of the gap). That missed our marks, but beat predicting no change between like cases. Against 24 measured levels of transition metals placed likewise, HSE06 was 0.18 eV off on average (13% of the gap). That passed our check. Against 9 measured levels in insulators, which are less surely assigned, HSE06 gave a value for 7, and was 0.54 eV off on average (8% of the insulator's calculated gap), mostly too low. That missed our marks, but beat predicting no change between like cases. Against 36 measured valence offsets at insulators, HSE06 was 0.73 eV off on average (36% of their size), mostly too low. That missed our marks, but beat predicting no change between like cases. HSE06's isotropic hyperfine couplings were a median of 22% from 9 measured ones. That missed our marks, but beat predicting no change between like cases. For amorphous Al₂O₃ on amorphous InGaZnO₄, the HSE06 barrier for holes from amorphous InGaZnO₄ into amorphous Al₂O₃, as a mean over its interfaces, is 1.21 eV (127%) under one laboratory's measurement, and has the opposite sign, so which side's band edge is the higher is probably wrong here."}], "members": [{"member": "25%: a vacancy of Ga, with amorphous InGa₃Zn₂O₈", "note": "In HSE06's charge +4 the passivant has left the defect's own atoms, and bonds to O74 and O216. Bare: In HSE06's charge −2 and −3 a neighbouring Zn has moved into the vacant site and left its own, which makes another defect. So a level between such a charge and another joins two different defects. Bare: In HSE06 these atoms have left their sites in the clean stack, by up to 2.0 Å: in charge 0 and −1, Zn47 and O138. The energies and levels of such a charge include that rearrangement. With the passivant: In HSE06 these atoms have left their sites in the clean stack, by up to 1.9 Å: in charge +2 and +1, O138 and O266. The energies and levels of such a charge include that rearrangement. With the passivant: In charge 0 the atoms ended in different forms in HSE06 and r²SCAN, so part of their difference is one of structure. With the passivant: In HSE06 the far atoms' potential fits the model of charge +4 poorly, so its correction is less sure.", "HSE06": 1.4, "HISS": 1.88, "TASK": 0.11, "r²SCAN": 0.37}, {"member": "50%: a vacancy of Ga, with amorphous InGaZnO₄", "note": "In HSE06's charge +5 the passivant has left the defect's own atoms, and bonds to O246 and O264. In HSE06's charge −1 the passivant has left the defect's own atoms, and bonds to O224 and O246. Bare: In HSE06 these atoms have left their sites in the clean stack, by up to 2.6 Å: in charge +3 and +1, O268; in charge +2, O138, O266 and O268; in charge 0, O266. The energies and levels of such a charge include that rearrangement. Bare: In charge +2 and −3 the atoms ended in different forms in HSE06 and r²SCAN, so part of their difference is one of structure. Bare: In HSE06's charge +3 the stack has rebonded well beyond the defect, and an atom over 5 Å away has moved by over 1 Å. Its energy and levels include that rearrangement. Bare: In HSE06 the far atoms' potential fits the model of charge −3 poorly, so its correction is less sure. With the passivant: In HSE06 these atoms have left their sites in the clean stack, by up to 3.0 Å: in charge +5, Ga6, Zn41, O243, O266 and O268; in charge +4 and +3, Ga6, Zn41 and O268; in charge +2, Ga6, Zn41 and O266; in charge +1 and 0, O138 and O266; in charge −1, Ga6, Zn47 and O266. The energies and levels of such a charge include that rearrangement. With the passivant: In charge +1 the atoms ended in different forms in HSE06 and r²SCAN, so part of their difference is one of structure. With the passivant: In HSE06's charge +5 and 0 the stack has rebonded well beyond the defect, and an atom over 5 Å away has moved by over 1 Å. Its energy and levels include that rearrangement. With the passivant: In HSE06 the far atoms' potential fits the model of charge +5 poorly, so its correction is less sure.", "HSE06": 1.69, "HISS": 2.23, "TASK": 0.38, "r²SCAN": 0.68}], "agreement": {"margin": 0.05, "HISS against HSE06": {"on_each_member's_sign": {"agree": 2, "disagree": 0}, "on_each_pair's_order": {"agree": 1, "disagree": 0}, "mean_difference": 0.51, "mean_absolute_difference_as_percent_of_the_mean_size": 33.0, "mean_absolute_difference_in_changes_between_members_as_percent_of_their_mean_size": 20.7}, "TASK against HSE06": {"on_each_member's_sign": {"agree": 2, "disagree": 0}, "on_each_pair's_order": {"agree": 1, "disagree": 0}, "mean_difference": -1.3, "mean_absolute_difference_as_percent_of_the_mean_size": 84.1, "mean_absolute_difference_in_changes_between_members_as_percent_of_their_mean_size": 6.9}, "r²SCAN against HSE06": {"on_each_member's_sign": {"agree": 2, "disagree": 0}, "on_each_pair's_order": {"agree": 1, "disagree": 0}, "mean_difference": -1.02, "mean_absolute_difference_as_percent_of_the_mean_size": 66.0, "mean_absolute_difference_in_changes_between_members_as_percent_of_their_mean_size": 6.9}}}, {"quantity": "the level 0/−1 with the passivant, in eV over the valence edge of the material that each member names", "methods_and_checks": [{"for": ["25%: a vacancy of Ga, with amorphous InGa₃Zn₂O₈"], "about": "Plane-wave PAW DFT, with waves that fade out about a cutoff of 510 eV and end at 561, the one k-point (¼, ¼, ¼) and 0.01 eV of Gaussian smearing. The meta-GGA r²SCAN and the screened hybrid HSE06 each relaxed all the atoms, at a fixed lattice. The learned potential PET-MAD proposed the forms. Each defect is in its lowest held charge, and a group such as OH is whole unless a note says otherwise. A layer's band edges are calculated apart, in the same functional on a k-mesh, and lined up by the potential at its inner atoms. They are the bulk material's, and lack a thin layer's confinement, though a monolayer's are those of the lone sheet. A crystal's have r²SCAN's shift from spin–orbit coupling, which nothing else has, and a glass's lie in the tails of its bands. Against 10 measured activation energies of H₂'s reaction with dangling bonds and of the H's loss, with zero-point terms, HSE06 was 0.35 eV off on average (16% of their size). That missed our marks, but beat predicting no change between like cases. The others' mean misses were: HISS 0.36 eV (17%), r²SCAN 0.39 eV (18%). At the Si and Ge of a channel, its barriers counted from H₂ in the gas were on average 0.33 eV too low (21%), and its energies to free an H atom 0.48 eV too high (18%). Some of the measured barriers count from H₂ dissolved in the oxide, which could move that first error by 0.1 eV (6%) either way. Those are all in Si, SiGe, SiC or SiO₂, and no other material's, passivant's or step's energy was checked. r²SCAN's anharmonic X–H stretches were on average 2.6% from 12 measured ones, some of them on free surfaces. That failed our check, as it did no better between like cases than predicting no change. Against 10 measured levels of dangling bonds at Si and SiC under SiO₂, HSE06 was 0.58 eV off on average (28% of the gap). That failed our check, as it did no better between like cases than predicting no change. On Si its +1/0 levels were on average 0.31 eV too low (28%), and its 0/−1 levels 0.13 eV too high (12%). On SiC those of a C adatom over a second-layer C, which may not be the measured centre, were 2.01 eV too high (62%). Against 46 measured levels of main-group defects in bulk crystals, placed in the middle of such stacks' channels, HSE06 gave a value for 43, and was 0.13 eV off on average (7% of the gap). That missed our marks, but beat predicting no change between like cases. Against 24 measured levels of transition metals placed likewise, HSE06 was 0.18 eV off on average (13% of the gap). That passed our check. Against 9 measured levels in insulators, which are less surely assigned, HSE06 gave a value for 7, and was 0.54 eV off on average (8% of the insulator's calculated gap), mostly too low. That missed our marks, but beat predicting no change between like cases. Against 36 measured valence offsets at insulators, HSE06 was 0.73 eV off on average (36% of their size), mostly too low. That missed our marks, but beat predicting no change between like cases. HSE06's isotropic hyperfine couplings were a median of 22% from 9 measured ones. That missed our marks, but beat predicting no change between like cases."}, {"for": ["50%: a vacancy of Ga, with amorphous InGaZnO₄"], "about": "Plane-wave PAW DFT, with waves that fade out about a cutoff of 510 eV and end at 561, the one k-point (¼, ¼, ¼) and 0.01 eV of Gaussian smearing. The meta-GGA r²SCAN and the screened hybrid HSE06 each relaxed all the atoms, at a fixed lattice. The learned potential PET-MAD proposed the forms. Each defect is in its lowest held charge, and a group such as OH is whole unless a note says otherwise. A layer's band edges are calculated apart, in the same functional on a k-mesh, and lined up by the potential at its inner atoms. They are the bulk material's, and lack a thin layer's confinement, though a monolayer's are those of the lone sheet. A crystal's have r²SCAN's shift from spin–orbit coupling, which nothing else has, and a glass's lie in the tails of its bands. Against 10 measured activation energies of H₂'s reaction with dangling bonds and of the H's loss, with zero-point terms, HSE06 was 0.35 eV off on average (16% of their size). That missed our marks, but beat predicting no change between like cases. The others' mean misses were: HISS 0.36 eV (17%), r²SCAN 0.39 eV (18%). At the Si and Ge of a channel, its barriers counted from H₂ in the gas were on average 0.33 eV too low (21%), and its energies to free an H atom 0.48 eV too high (18%). Some of the measured barriers count from H₂ dissolved in the oxide, which could move that first error by 0.1 eV (6%) either way. Those are all in Si, SiGe, SiC or SiO₂, and no other material's, passivant's or step's energy was checked. r²SCAN's anharmonic X–H stretches were on average 2.6% from 12 measured ones, some of them on free surfaces. That failed our check, as it did no better between like cases than predicting no change. Against 10 measured levels of dangling bonds at Si and SiC under SiO₂, HSE06 was 0.58 eV off on average (28% of the gap). That failed our check, as it did no better between like cases than predicting no change. On Si its +1/0 levels were on average 0.31 eV too low (28%), and its 0/−1 levels 0.13 eV too high (12%). On SiC those of a C adatom over a second-layer C, which may not be the measured centre, were 2.01 eV too high (62%). Against 46 measured levels of main-group defects in bulk crystals, placed in the middle of such stacks' channels, HSE06 gave a value for 43, and was 0.13 eV off on average (7% of the gap). That missed our marks, but beat predicting no change between like cases. Against 24 measured levels of transition metals placed likewise, HSE06 was 0.18 eV off on average (13% of the gap). That passed our check. Against 9 measured levels in insulators, which are less surely assigned, HSE06 gave a value for 7, and was 0.54 eV off on average (8% of the insulator's calculated gap), mostly too low. That missed our marks, but beat predicting no change between like cases. Against 36 measured valence offsets at insulators, HSE06 was 0.73 eV off on average (36% of their size), mostly too low. That missed our marks, but beat predicting no change between like cases. HSE06's isotropic hyperfine couplings were a median of 22% from 9 measured ones. That missed our marks, but beat predicting no change between like cases. For amorphous Al₂O₃ on amorphous InGaZnO₄, the HSE06 barrier for holes from amorphous InGaZnO₄ into amorphous Al₂O₃, as a mean over its interfaces, is 1.21 eV (127%) under one laboratory's measurement, and has the opposite sign, so which side's band edge is the higher is probably wrong here."}], "members": [{"member": "25%: a vacancy of Ga, with amorphous InGa₃Zn₂O₈", "note": "In HSE06 these two charges are never the lowest together. In HSE06's charge +4 the passivant has left the defect's own atoms, and bonds to O74 and O216. Bare: In HSE06's charge −2 and −3 a neighbouring Zn has moved into the vacant site and left its own, which makes another defect. So a level between such a charge and another joins two different defects. Bare: In HSE06 these atoms have left their sites in the clean stack, by up to 2.0 Å: in charge 0 and −1, Zn47 and O138. The energies and levels of such a charge include that rearrangement. With the passivant: In HSE06 these atoms have left their sites in the clean stack, by up to 1.9 Å: in charge +2 and +1, O138 and O266. The energies and levels of such a charge include that rearrangement. With the passivant: In charge 0 the atoms ended in different forms in HSE06 and r²SCAN, so part of their difference is one of structure. With the passivant: In HSE06 the far atoms' potential fits the model of charge +4 poorly, so its correction is less sure.", "HISS": 0.93, "TASK": -0.41, "r²SCAN": -0.64}, {"member": "50%: a vacancy of Ga, with amorphous InGaZnO₄", "note": "In HSE06 these two charges are never the lowest together. In HSE06's charge +5 the passivant has left the defect's own atoms, and bonds to O246 and O264. In HSE06's charge −1 the passivant has left the defect's own atoms, and bonds to O224 and O246. Bare: In HSE06 these atoms have left their sites in the clean stack, by up to 2.6 Å: in charge +3 and +1, O268; in charge +2, O138, O266 and O268; in charge 0, O266. The energies and levels of such a charge include that rearrangement. Bare: In charge +2 and −3 the atoms ended in different forms in HSE06 and r²SCAN, so part of their difference is one of structure. Bare: In HSE06's charge +3 the stack has rebonded well beyond the defect, and an atom over 5 Å away has moved by over 1 Å. Its energy and levels include that rearrangement. Bare: In HSE06 the far atoms' potential fits the model of charge −3 poorly, so its correction is less sure. With the passivant: In HSE06 these atoms have left their sites in the clean stack, by up to 3.0 Å: in charge +5, Ga6, Zn41, O243, O266 and O268; in charge +4 and +3, Ga6, Zn41 and O268; in charge +2, Ga6, Zn41 and O266; in charge +1 and 0, O138 and O266; in charge −1, Ga6, Zn47 and O266. The energies and levels of such a charge include that rearrangement. With the passivant: In charge +1 the atoms ended in different forms in HSE06 and r²SCAN, so part of their difference is one of structure. With the passivant: In HSE06's charge +5 and 0 the stack has rebonded well beyond the defect, and an atom over 5 Å away has moved by over 1 Å. Its energy and levels include that rearrangement. With the passivant: In HSE06 the far atoms' potential fits the model of charge +5 poorly, so its correction is less sure.", "r²SCAN": 0.5}]}]}